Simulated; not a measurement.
{"material": "amorphous Hf₅₆Zr₃₉Ti₅ oxide", "nominal_atomic_percent": {"Hf": 18.67, "O": 66.67, "Ti": 1.67, "Zr": 13.0}, "how_its_cells_were_made": "The learned potential PET-MAD-S 1.6 cooled 6 melts of about 100 atoms (starting temperature 4300 to 4500 K) at 94 to 290 K/ps, with its pressure corrected to DFT's, to 45% of their starting temperature, and then to 300 K in a few ps. VASP, in r²SCAN+rVV10 without spin, then relaxed each glass's atoms and volume at 0 K. Springs kept the hot anions from pairing. So fast a quench leaves more disorder than a real glass has, and the composition may really crystallise or unmix.", "cell": "Number 6 of 6. One cell's values scatter about the glass's.", "atoms_in_the_cell": {"Hf": 18, "O": 66, "Ti": 2, "Zr": 13}, "structure": {"method": "A learned potential's quench, last relaxed in r²SCAN+rVV10 by our DFT code.", "cubic_cell_side_angstrom": 10.753, "positions_angstrom": {"Hf": [[3.26, 7.86, 3.86], [0.96, 6.17, 1.54], [9.17, 3.64, 0.42], [8.84, 1.5, 3.66], [1.27, 5.45, 5.89], [1.06, 9.71, 5.93], [9.21, 5.43, 3.7], [6.4, 6.39, 4.01], [3.0, 3.41, 0.84], [7.01, 5.48, 9.21], [7.92, 0.2, 6.43], [9.37, 7.52, 10.42], [9.99, 8.41, 3.58], [1.37, 4.21, 8.84], [4.34, 7.01, 0.74], [6.99, 1.85, 9.16], [3.19, 1.1, 8.91], [5.83, 1.07, 1.93]], "O": [[10.17, 4.66, 1.95], [0.18, 1.43, 4.13], [10.29, 10.19, 2.48], [5.04, 3.02, 5.86], [7.15, 2.81, 2.67], [0.16, 0.49, 6.9], [5.19, 8.85, 8.37], [2.26, 0.5, 4.84], [4.92, 2.73, 1.31], [5.37, 4.64, 3.55], [5.34, 1.61, 3.86], [9.55, 3.51, 4.25], [7.45, 4.75, 5.05], [8.94, 5.57, 10.42], [9.88, 7.45, 1.77], [8.39, 5.55, 7.67], [3.24, 1.28, 0.12], [2.62, 7.26, 2.0], [10.37, 8.36, 5.69], [1.9, 1.99, 2.08], [8.27, 9.17, 0.26], [7.59, 5.51, 2.45], [9.91, 5.65, 5.79], [2.12, 8.75, 7.13], [7.42, 10.66, 8.52], [2.0, 4.51, 2.36], [2.54, 4.03, 7.01], [1.44, 2.01, 8.5], [3.24, 7.09, 9.88], [8.9, 10.5, 4.76], [9.81, 2.11, 1.82], [4.1, 10.71, 2.32], [10.7, 3.46, 7.05], [6.17, 6.23, 0.24], [0.64, 7.32, 10.59], [1.23, 6.05, 7.9], [3.25, 3.46, 9.45], [4.16, 5.03, 1.07], [6.21, 0.53, 10.71], [0.29, 6.45, 3.67], [7.14, 3.69, 10.57], [7.67, 8.83, 6.57], [7.69, 2.07, 5.31], [5.2, 5.46, 8.39], [4.15, 9.32, 5.06], [5.03, 7.38, 2.9], [2.82, 9.95, 9.44], [1.5, 4.78, 10.75], [5.06, 1.86, 8.6], [8.69, 1.68, 10.34], [4.92, 8.96, 0.38], [8.62, 1.83, 7.63], [8.31, 7.33, 4.18], [1.42, 9.01, 3.94], [2.7, 6.55, 5.12], [10.4, 3.32, 9.67], [7.62, 7.53, 9.08], [3.21, 1.36, 6.85], [10.17, 8.06, 8.52], [10.56, 10.68, 10.08], [7.71, 0.34, 2.33], [6.92, 3.59, 7.99], [1.86, 9.79, 1.26], [5.64, 6.91, 5.72], [5.96, 0.02, 6.18], [1.48, 3.71, 4.83]], "Ti": [[3.41, 10.21, 0.59], [6.21, 3.25, 4.46]], "Zr": [[4.3, 0.69, 5.24], [9.22, 0.1, 0.84], [10.27, 1.38, 8.81], [1.48, 0.19, 2.89], [9.05, 7.39, 7.03], [1.39, 2.19, 6.2], [0.61, 3.24, 3.04], [4.58, 3.75, 7.72], [8.68, 3.85, 6.54], [5.59, 8.69, 6.52], [6.08, 4.44, 1.51], [1.77, 7.95, 8.99], [6.51, 9.3, 9.8]]}}, "density": {"method": "The volume that VASP's r²SCAN+rVV10 gave after the learned potential's quench.", "known_error": "It was 4% from the measured density (root mean square) in 45 oxide glasses and dense films.", "g_per_cm3": 7.41}, "thermal_conductivity": {"method": "Calculated by the harmonic theory of Allen and Feldman, in r²SCAN+rVV10 without spin, by our plane-wave PAW DFT code. That relaxed the cell's atoms again at its volume, to 0.003 eV/Å, and found its force constants by perturbation theory, at 500 eV and Γ. They were interpolated to 4×4×4 wavevectors, with the long-ranged forces of the Born charges. A mode's diffusivity sums its couplings to the others by the heat flux, and we gave that sum's delta function a Gaussian's standard deviation of 1.2 meV, which is four spacings of the lower half of the modes. The modes have Bose–Einstein statistics, and the structure is frozen at every temperature. Anharmonicity, the long free paths of sound waves, any electrons' heat and a film's interfaces are left out.", "known_error": "It usually reads low, and it failed its check on films. For about 55 bulk oxide glasses at room temperature, it gave a median 0.8 of the measured value, and 0.65 to 1.1 for eight in ten. About a quarter of those were measured as diffusivities, which we multiplied by our own heat capacities. For 19 oxide and nitride films the median was 0.8 too, but that range was 0.5 to 1.6, and it predicted the changes between one laboratory's films no better than assuming none. In–Zn and In–Ga–Zn oxides read 0.45 to 0.75, and no oxide of Hf or Zr could be checked. Other temperatures are nearly unchecked, and the cold values can be much lower still, as Si₃N₄'s was at 100 K.", "cautions": ["Some of these results are doubtful; see the notes after them."], "at_300_k_w_per_m_k": 0.873, "along_x_y_and_z_at_300_k_w_per_m_k": [0.85, 0.826, 0.943], "by_temperature_w_per_m_k": {"100 K": 0.422, "150 K": 0.588, "200 K": 0.714, "250 K": 0.806, "300 K": 0.873, "400 K": 0.957, "500 K": 1.0, "600 K": 1.03}, "notes_on_the_results": {"cautions": ["In this cell, some interpolated modes away from Γ are imaginary, and are left out."]}}, "dielectric_response": {"method": "Perturbation theory in r²SCAN+rVV10 by our DFT code, on a shifted 2×2×2 mesh, with the ions' part from the harmonic modes at Γ. One soft mode can dominate that part in a cell.", "known_error": "These weren't themselves checked against measurements. In 356 oxide cells both constants were a median 2% above those of a method in VASP, whose static constant erred by about 25% against measured oxides. That one was 1.6 to 1.8 times too high for five of nine films with much La or Zr, and only 0.4 to 0.6 of the four highest measured constants, those of Nb₂O₅, SrTa₂O₆, LaLuO₃ and a bismuth borate.", "electronic_dielectric_constant": 4.49, "static_dielectric_constant": 22.0, "mean_born_charges_e": {"Hf": 4.97, "O": -2.5, "Ti": 4.63, "Zr": 5.08}}, "notes_on_the_results": {"remarks": ["1 of the 6 melts showed Bragg peaks at first, and ended amorphous only when cooled again, faster."]}, "run_times": ["r²SCAN+rVV10 relaxation, perturbation theory with a field and Allen–Feldman sums in our DFT code (99 atoms): 755 s on 16 vCPUs (AMD EPYC)."]}